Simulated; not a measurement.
{"formula": "TiRhPtAl", "space_group": "I-4m2", "property": "optical response and colour of a metal", "method": {"name": "r²SCAN", "program": "dft", "known_error": "In our tests on 21 metals, its reflectance near 633 nm missed the measured one by 4 percentage points in the median, but by 19 to 28 in copper, TiN and AuAl₂, and in an earlier test by 38 in VN."}, "notes": ["The spectrum is that of independent particles, without local fields or spin–orbit coupling. The free electrons' damping isn't calculated, but taken as 0.1 eV. The transitions between bands are smeared by 0.1 eV, and their lifetimes, which would smooth peaks and dips, are left out.", "A reflectance is a flat surface's at normal incidence, and the colour is that of its mirror reflection in daylight. They and ε are means over polarisations. The film is free-standing and has that mean ε, and the sunlight is AM1.5G. The sphere is far smaller than the wavelength, and a value for a range is a mean over photon energy. The dip is the lowest clear local minimum from 390 to 750 nm, and its place is only rough.", "The lowest plasmon is taken as the first energy at which ε₁ rises through zero with an ε₂ under 2, or under 5 if that zero is sharp. The strongest peak of energy loss can lie far higher. Over 8 eV ε₁ often grazes zero, so the plasmon can be many eV wide, and another zero could have counted. Its energy hasn't been tested against measurement."], "structure": {"cell": {"a": 4.015, "c": 7.174}, "sites": [["Ti", "2a", 0, 0, 0], ["Rh", "2c", 0, 0.5, 0.25], ["Pt", "2d", 0, 0.5, 0.75], ["Al", "2b", 0, 0, 0.5]], "relaxed_in": "r²SCAN", "starting_structure": "a calculated one from the Alexandria database"}, "values": {"unscreened_plasma_energy_of_free_electrons_eV": 2.92, "least_unscreened_plasma_energy_over_polarisations_eV": 2.16, "polarisation_of_plasmon_and_onset": "along c", "lowest_plasmon_eV": 14.95, "interband_onset_eV": null, "reflectance_percent": {"450 nm": 51, "550 nm": 53, "633 nm": 52, "650 nm": 51}, "permittivity_at_633_nm": {"ε1": 18, "ε2": 25}, "dip_in_reflectance": {"wavelength_nm": 720, "reflectance_percent": 48}, "interband_ε2": {"0.5 eV": 35, "0.75 eV": 29, "1 eV": 28, "1.25 eV": 24, "1.5 eV": 20, "2 eV": 27, "3 eV": 24, "5 eV": 8.6}, "colour_CIELAB": {"L*": 78, "a*": 0, "b*": 2, "C*": 2}, "sunlight_absorbed_by_an_opaque_piece_percent": 47, "daylight_through_a_10_nm_film_percent": 17, "width_of_hyperbolic_range_eV": 0.0, "absorption_of_a_small_sphere_in_water_um2_per_um3": {"400 to 700 nm": 8.8, "700 to 1350 nm": 4.3}, "mean_interband_ε2_from_800_to_2500_nm": 27}, "ground_state": {"method": "r²SCAN", "program": "dft", "energy_above_hull_meV_per_atom": 16, "magnetic_order": "none"}, "notes_on_the_results": {"notes": ["The free electrons' plasma energy is 2.92 eV (2.2 across c and 4.0 along c). The plasmon is given for light polarised along c, where the crystal conducts best. That polarisation's ε₁ first rises through zero at 1.59 eV, but with an ε₂ of 14 that is too damped to count as a plasmon. The lowest zero that is sharp, or has little loss, is the plasmon at 14.95 eV.", "Up to 8 eV, the mean ε₂ of the transitions between bands has local peaks of 28 at 2.1 eV and 24 at 3.1 eV. For light polarised along c, the ε₂ of the transitions between bands is already over 1 at 0.3 eV, the lowest energy that is looked at, so no onset is given. A clear window, in which it stays under 1 just above the plasmon, is looked for only where the plasmon lies under 5 eV.", "At 633 nm, depending on the polarisation, it reflects 55% across c and 46% along c, a contrast of 9 points.", "Between 0.5 and 5 eV, a small sphere of it in water absorbs with its most prominent peak at 1.61 eV, where its cross-section for each volume is 6.4 μm² per μm³ and ε is 0.92 + 13i for the polarisation that absorbs most. By 5 eV that cross-section has risen further, to 61. The sphere's plasmon needs ε₁ near −3.5 and a small ε₂.", "From 0.3 eV, the lowest energy that is looked at, to 1.59 eV, ε₁ is negative for one polarisation and positive for another, and that is the widest of several such stretches. But to count as hyperbolic it has to be larger in size than ε₂ in both, and no such range is 0.05 eV wide. Within that stretch it comes nearest at 0.48 eV, where ε is 19 + 30i across c and −44 + 70i along c."]}, "run_times": {"this_property": ["r²SCAN single point with independent-particle optics (4 atoms, 972 k-points, 486-point k-mesh for the optics, 60 bands, k·p interpolation between the k-points): 43 s on 4 vCPUs (AMD EPYC)."]}}